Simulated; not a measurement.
{"material": "amorphous TeO₂", "defect": "Cl in place of O", "method": "These results are calculated by density functional theory, in the hybrid HSE06 unless a key names another functional. The film is modelled by 6 periodic cells, with no surface, which were chosen from 8 for a low energy and a wide gap. First the learned potential PET-MAD-S 1.6 quenched them from the melt at about 50 K/ps, with springs to keep hot anions from pairing. r²SCAN then aged each by keeping whichever of over 100 local disturbances lowered it, and r²SCAN+rVV10 relaxed it to zero stress. Plain r²SCAN then relaxed its atoms once more. Each site is a random O atom of a cell. The film only relaxes about the defect, and isn't melted or annealed with it, so an impurity that was there during growth may be bonded otherwise. Our plane-wave PAW DFT code relaxed each charge at fixed volume and spin, first in r²SCAN (500 eV) from distorted starts and from the neighbouring charges' structures, and then in HSE06 (450 eV) from the best of those, at Γ. Spin–orbit coupling and zero-point motion are left out. Charged cells have Kumagai and Oba's correction, and vertical levels that of Gake et al., both in our own code, with the film's dielectric constants from perturbation theory in r²SCAN, at Γ in one to three of its cells.", "known_error": "In our tests, mostly on vacancies, H and main-group guests in oxides and nitrides, a site's thermodynamic level in HSE06 moved by 0.05 eV in VASP at the same structures (root mean square), by 0.2 in a cell four times as large, and by 0.2 with 60% more starts, which moved a mean of six sites by 0.1. Most hardly moved, and a few by 1 eV or more. Those starts moved HSE06's vertical levels by 0.4 eV, and formation energies in both HSE06 and r²SCAN by 0.2, apart from two sites in Si₃N₄. Where we compared them, HSE06's gaps of such cells lay from about 1.5 eV under measured ones (SiO₂ and AlN) to about 1 over (Nb₂O₅), so whether a level near an edge is in a real film's gap isn't settled.", "check_against_measurements": "In HSE06, eleven vertical levels in amorphous oxides were 0.9 eV from measured absorption, photoemission and detrapping energies (root mean square), which misses our bar of 0.6, though an absorption also has the attraction that these leave out. The error in a change was 1.2 eV, against 2.1 for predicting none. HSE06's thermodynamic levels in two silicate glasses failed against redox potentials in melts: under 80% of pairs were in order, and changes were worse than predicting none. A melt compensates each charge and these cells don't, and the errors follow the defect's charge, by about 1 eV for each unit.", "definitions": "A level is the Fermi level at which two relaxed charges are equal in energy, whatever barrier lies between them. A vertical level keeps the atoms of its first charge, and has no attraction between electron and hole. Each method's edges are its own highest filled and lowest empty levels of the same cell with nothing added. They can be tail states, and they and the film's own traps can lie on the miscoordinated atoms that a fast quench leaves. U is the level at which a charge gains an electron less that at which it loses one. It is given only at sites where every carrier is on or beside the defect, so its mean needn't be the difference of the mean levels. A carrier counts as spread if under about half of it lies in a sphere of 15 atoms' volume. So small a cell can't hold a shallow, hydrogen-like state. A state with no unpaired electron is spin-restricted. Each method has its own state of each charge, which is the lowest that it found, except that one with a spread carrier has to be 0.7 eV lower to count, and one with a carrier trapped elsewhere 0.5 eV. Charges that weren't tried can be lower, as the film itself can trap further carriers. A bond is any contact within 0.45 Å of the covalent radii's sum that no third atom bridges at over 80°. Formation energies have the Fermi level at the method's own valence edge, and exchange atoms with Cl₂ molecules and O₂ molecules. They leave out what the glass itself gained, where undoing the defect shows a gain. An atom's spin or share is that in its Voronoi cell.", "charges_tried": ["+1", "0", "−1"], "site": "1 of 6", "place_angstrom": [5.46, 8.02, -0.39], "bonds_of_the_O_that_was_there_in_r2scan": "Te at 1.93, Te at 2.13 Å", "the_host_cells_atoms_by_number_of_bonds_in_r2scan": {"O": {"1": 5, "2": 60, "3": 3}, "Te": {"3": 7, "4": 22, "5": 5}}, "structure_before_relaxing_made_from_the_r2scan_host": {"lattice_angstrom": [[11.894, 0.206, -0.217], [0.2, 11.79, -0.19], [-0.205, -0.193, 11.288]], "positions_angstrom": {"O1": [2.21, 4.46, 8.85], "O2": [6.53, 3.97, 1.9], "O3": [2.12, 2.69, 11.15], "O4": [11.1, 4.99, 8.81], "O5": [1.44, 1.17, 5.72], "O6": [6.13, 6.05, 4.78], "O7": [7.76, 10.68, 8.8], "O8": [3.47, 2.15, 4.01], "O9": [0.58, 11.64, 7.72], "O10": [4.04, 11.65, 2.13], "O11": [8.65, 6.11, 3.17], "O12": [6.96, 3.27, 10.67], "O13": [4.02, 6.39, 2.99], "O14": [11.91, 0.46, 3.12], "O15": [9.44, 11.64, 6.74], "O16": [11.29, 5.14, 3.7], "O17": [0.77, 2.65, 7.85], "O18": [10.37, 1.85, 8.34], "O19": [0.16, 1.11, 0.31], "O20": [1.53, 3.84, 5.08], "O21": [10.09, 8.66, 6.51], "O22": [8.98, 9.39, 4.26], "O23": [7.73, 1.47, 8.66], "O24": [0.63, 7.56, 5.93], "O25": [10.71, 2.7, 3.74], "O26": [9.39, 2.39, 10.83], "O27": [6.33, 3.64, 8.11], "O28": [0.35, 8.3, 0.06], "O29": [11.64, 10.17, 4.73], "O30": [12.02, 7.44, 8.4], "O31": [8.0, 5.2, 6.69], "O32": [4.45, 2.4, 1.49], "O33": [3.13, 10.97, 8.52], "O34": [6.31, 9.31, 4.56], "O35": [0.74, 5.66, 11.02], "O36": [1.7, 5.24, 2.71], "O37": [11.4, 3.94, 1.26], "O38": [2.45, 9.65, 5.96], "O39": [6.12, 10.71, 0.48], "O40": [1.03, 10.29, 10.0], "O41": [5.08, 10.09, 6.92], "O42": [4.25, 8.02, 4.93], "O43": [8.81, 5.07, 0.49], "O44": [7.54, 7.85, 6.52], "O45": [4.6, 9.09, 2.47], "O46": [10.01, 6.34, 5.62], "O47": [10.79, 3.91, 6.27], "O48": [5.95, 3.59, 5.44], "O49": [4.11, 0.69, 6.38], "O50": [7.52, 6.53, 9.45], "O51": [8.77, 10.65, 0.3], "O52": [3.41, 1.8, 8.74], "O53": [6.19, 1.81, 3.61], "O54": [4.81, 6.1, 9.04], "O55": [1.64, 10.48, 1.33], "O56": [2.61, 7.63, 10.27], "O57": [3.59, 5.32, 0.14], "O58": [3.02, 0.16, 11.17], "O59": [1.59, 7.94, 3.24], "O60": [7.55, 11.6, 4.53], "O61": [8.55, 2.24, 5.02], "O62": [9.66, 8.86, 9.7], "O63": [9.25, 0.77, 2.26], "O64": [7.17, 1.32, 0.73], "O65": [2.77, 7.43, 7.61], "O66": [7.71, 7.5, 0.85], "O67": [11.44, 9.77, 2.12], "Te68": [6.1, 5.13, 6.54], "Te69": [9.26, 6.58, 1.53], "Te70": [10.16, 0.87, 3.9], "Te71": [7.91, 9.32, 10.11], "Te72": [1.35, 8.66, 7.29], "Te73": [10.76, 8.46, 4.71], "Te74": [4.12, 7.83, 9.1], "Te75": [2.84, 1.34, 1.45], "Te76": [12.37, 4.76, 7.45], "Te77": [7.64, 11.56, 1.57], "Te78": [4.21, 9.98, 5.25], "Te79": [1.49, 0.18, 9.62], "Te80": [2.44, 6.72, 0.54], "Te81": [5.63, 7.49, 3.6], "Te82": [6.3, 6.21, 10.78], "Te83": [2.8, 2.44, 5.76], "Te84": [0.64, 3.61, 3.24], "Te85": [5.13, 3.34, 3.06], "Te86": [1.01, 10.26, 3.34], "Te87": [6.88, 1.57, 5.43], "Te88": [11.19, 6.9, 9.94], "Te89": [11.53, 1.53, 6.77], "Te90": [3.37, 3.54, 10.01], "Te91": [9.76, 4.54, 4.77], "Te92": [4.47, 0.24, 8.17], "Te93": [7.79, 9.93, 5.64], "Te94": [7.96, 3.34, 9.02], "Te95": [9.04, 7.0, 7.18], "Te96": [11.92, 10.37, 0.14], "Te97": [2.41, 6.52, 4.06], "Te98": [9.42, 11.98, 8.54], "Te99": [8.15, 3.11, 1.05], "Te100": [4.36, 10.14, 0.96], "Te101": [11.28, 2.83, 10.88], "Cl102": [5.46, 8.02, -0.39]}}, "gap_in_hse06_ev": 4.0, "gap_in_r2scan_ev": 3.18, "levels": [{"charges": "+1/0", "above_valence_edge_in_hse06_ev": 2.49, "below_conduction_edge_in_hse06_ev": 1.51, "above_valence_edge_in_r2scan_ev": 1.99, "notes_on_hse06": ["Here a carrier lies mainly on the film's atoms beyond the defect's first neighbours at charge 0, in a trap that the film has anyway or that the defect made."]}, {"charges": "0/−1", "above_valence_edge_in_hse06_ev": 2.11, "below_conduction_edge_in_hse06_ev": 1.89, "above_valence_edge_in_r2scan_ev": 1.72, "notes_on_hse06": ["Here a carrier lies mainly on the film's atoms beyond the defect's first neighbours at charge 0, in a trap that the film has anyway or that the defect made."]}, {"charges": "+1/−1", "above_valence_edge_in_hse06_ev": 2.3, "below_conduction_edge_in_hse06_ev": 1.7, "above_valence_edge_in_r2scan_ev": 1.85}], "vertical_levels": [{"from_charge": "−1", "to_charge": "0", "above_valence_edge_in_hse06_ev": 0.63, "below_conduction_edge_in_hse06_ev": 3.37}], "states_in_hse06": [{"charge": "+1", "unpaired_electrons": 0, "lowest_of_the_charges_tried_at_fermi_levels": "below 2.30 eV", "formation_energy_in_hse06_ev": -0.33, "formation_energy_in_r2scan_ev": 0.08, "correction_included_in_hse06_ev": 0.14, "bonds_of_the_added_Cl": "Te at 2.66, Te at 2.84 Å", "unpaired_electrons_tried_in_either_method": [0], "starts": {"HSE06": 1, "r²SCAN": 7}, "largest_force_ev_per_angstrom": 0.036, "relaxed_positions_of_atoms_that_moved_over_0.15_angstrom": {"O2": [6.72, 3.76, 1.94], "O6": [6.24, 6.18, 4.77], "O10": [3.87, 11.77, 2.19], "O11": [8.85, 6.29, 3.15], "O12": [7.18, 3.34, 10.74], "O15": [9.29, 11.6, 6.73], "O19": [0.31, 1.12, 0.38], "O26": [9.5, 2.2, 10.9], "O39": [5.98, 10.82, 0.6], "O43": [9.08, 5.07, 0.65], "O44": [7.53, 7.76, 6.83], "O45": [4.49, 9.27, 2.65], "O50": [7.7, 5.8, 9.57], "O51": [8.65, 10.49, 0.34], "O54": [4.64, 5.92, 8.74], "O60": [7.41, 11.59, 4.65], "O65": [2.73, 7.52, 7.48], "O66": [8.43, 7.44, 0.67], "Te69": [9.83, 6.53, 1.67], "Te74": [4.09, 7.61, 8.87], "Te75": [2.79, 1.49, 1.41], "Te82": [7.12, 5.69, 11.29], "Te99": [8.3, 2.78, 1.08], "Te100": [4.19, 10.25, 1.1], "Cl102": [5.57, 7.87, 0.12]}}, {"charge": "0", "unpaired_electrons": 1, "carriers": "some trapped elsewhere in the film", "formation_energy_in_hse06_ev": 2.16, "formation_energy_in_r2scan_ev": 2.07, "bonds_of_the_added_Cl": "Te at 2.81, Te at 2.82 Å", "atoms_with_most_spin": [{"atom": "Te69", "spin": 0.6, "from_the_added_atom_angstrom": 4.7, "bonds": "O at 1.82, O at 1.96 Å"}, {"atom": "O11", "spin": 0.15, "from_the_added_atom_angstrom": 4.8, "bonds": "Te at 1.82, Te at 2.48 Å"}], "other_minima": [{"uncorrected_energy_over_this_in_hse06_ev": 0.56, "unpaired_electrons": 1, "carriers": "on or beside the defect"}, {"uncorrected_energy_over_this_in_hse06_ev": 0.8, "unpaired_electrons": 1}], "unpaired_electrons_tried_in_either_method": [1], "starts": {"HSE06": 4, "r²SCAN": 13}, "largest_force_ev_per_angstrom": 0.034, "relaxed_positions_of_atoms_that_moved_over_0.15_angstrom": {"O2": [6.66, 3.82, 1.85], "O6": [6.26, 6.22, 4.78], "O10": [3.88, 11.78, 2.19], "O11": [8.84, 6.27, 3.17], "O22": [8.97, 9.48, 4.38], "O26": [9.49, 2.26, 10.86], "O27": [6.4, 3.59, 7.96], "O39": [5.98, 10.8, 0.61], "O43": [8.87, 4.88, 0.67], "O44": [7.54, 7.82, 6.91], "O45": [4.47, 9.3, 2.71], "O48": [6.04, 3.7, 5.3], "O50": [7.79, 5.62, 9.5], "O51": [8.64, 10.44, 0.31], "O54": [4.72, 5.97, 8.8], "O56": [2.62, 7.49, 10.15], "O60": [7.41, 11.61, 4.64], "O62": [9.53, 8.76, 9.55], "O64": [7.26, 1.2, 0.64], "O66": [8.34, 7.37, 0.57], "Te69": [9.81, 6.98, 1.8], "Te74": [4.11, 7.64, 8.95], "Te82": [7.14, 5.57, 11.23], "Te99": [8.31, 2.91, 1.03], "Te100": [4.21, 10.24, 1.12], "Cl102": [5.42, 7.85, 0.24]}}, {"charge": "−1", "unpaired_electrons": 0, "carriers": "on or beside the defect", "lowest_of_the_charges_tried_at_fermi_levels": "above 2.30 eV", "formation_energy_in_hse06_ev": 4.27, "formation_energy_in_r2scan_ev": 3.79, "correction_included_in_hse06_ev": 0.0, "bonds_of_the_added_Cl": "Te at 2.78, Te at 2.81 Å", "other_minima": [{"uncorrected_energy_over_this_in_hse06_ev": 0.9, "unpaired_electrons": 2, "carriers": "some trapped elsewhere in the film"}], "unpaired_electrons_tried_in_either_method": [0, 2], "starts": {"HSE06": 2, "r²SCAN": 21}, "largest_force_ev_per_angstrom": 0.03, "relaxed_positions_of_atoms_that_moved_over_0.15_angstrom": {"O1": [2.33, 4.53, 8.47], "O2": [6.42, 3.86, 1.72], "O3": [1.52, 2.67, 11.97], "O6": [5.83, 6.15, 5.18], "O7": [7.89, 10.4, 8.92], "O9": [0.37, 11.74, 7.84], "O11": [8.79, 6.22, 3.11], "O12": [7.06, 3.24, 10.54], "O15": [9.26, 11.54, 6.72], "O18": [10.12, 1.91, 8.17], "O19": [0.02, 0.95, 0.1], "O23": [7.86, 1.23, 9.0], "O24": [0.67, 7.71, 5.94], "O27": [7.21, 3.11, 7.42], "O31": [8.13, 5.33, 6.44], "O32": [4.2, 2.39, 1.48], "O35": [0.91, 5.62, 10.93], "O37": [11.2, 3.83, 1.41], "O38": [2.4, 9.82, 5.95], "O42": [4.1, 8.08, 4.94], "O43": [8.51, 5.24, 0.48], "O44": [7.6, 7.95, 6.62], "O48": [6.16, 3.6, 5.16], "O50": [7.15, 5.62, 9.05], "O52": [3.5, 1.89, 8.51], "O53": [6.1, 1.74, 3.47], "O54": [4.95, 4.0, 9.23], "O57": [3.72, 5.27, -0.14], "O58": [2.8, 0.29, 11.26], "O61": [8.51, 2.19, 4.78], "O62": [9.79, 8.72, 9.76], "O65": [2.84, 7.6, 7.57], "O66": [8.67, 8.03, 0.85], "Te68": [6.32, 4.83, 6.62], "Te69": [9.54, 6.5, 1.46], "Te71": [8.08, 9.04, 10.39], "Te74": [4.22, 7.71, 9.01], "Te75": [2.64, 1.28, 1.66], "Te76": [12.33, 4.82, 7.29], "Te79": [1.42, 0.24, 9.76], "Te80": [2.63, 6.65, 0.43], "Te81": [5.55, 7.42, 3.79], "Te82": [6.16, 5.0, 10.44], "Te85": [5.09, 3.3, 2.92], "Te87": [6.84, 1.6, 5.29], "Te88": [11.34, 6.87, 9.93], "Te90": [3.2, 3.44, 9.72], "Te94": [8.57, 3.0, 8.81], "Te98": [9.35, 11.62, 8.55], "Te99": [8.25, 3.08, 0.94], "Te101": [11.56, 2.84, 11.07], "Cl102": [5.64, 7.75, 0.22]}}]}